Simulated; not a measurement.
{"material": "amorphous C₇₆Si₂₄ at 2.049 g/cm³", "family": "covalent amorphous films", "design": {"base": "C", "second": "Si", "second_percent": 24, "third": null, "third_percent": 0, "fourth": null, "fourth_percent": 0, "packing": 71}, "nominal_atomic_percent": {"C": 76.0, "Si": 24.0}, "method": "Learned potentials (NEPs) cooled 6 melts of about 100 atoms (starting temperature 3500 to 4100 K) at 31 to 570 K/ps, at the design's density. Of several coolings of each, the amorphous one of lowest energy was annealed by the learned potential PET-MAD. The amorphous ones were 4 from NEP89. r²SCAN+rVV10 then relaxed each glass's atoms at 0 K. Springs hindered gas molecules from forming while it was hot, and where there is Si they also hinder any O from bonding to C or H. The density is an input. So fast a quench leaves far more dangling bonds than a real film has, and the composition may really crystallise or unmix. VASP then calculated the cells in r²SCAN+rVV10 at one k-point, without spin. A cell counts as relaxed if no force is over 0.15 eV/Å. A learned potential proposes how the ions follow a strain or a field, and directions in which it slides are pinned. That can leave one cell's modulus a fifth too high. The moduli are Voigt's averages, an upper bound. Neighbours are counted within 0.4 Å of the sum of their covalent radii but not across four-membered rings, and their means are over the atoms other than hydrogen. The mean bond length averages each kind of bond's median, and leaves out bonds to hydrogen. The formation energy is from the elements' crystals and molecules, whose runs had their own cutoff and k-meshes, with no correction. The electrons' responses are plain r²SCAN's. The spectrum is of independent electrons on a finer mesh, with the empty bands raised by HSE06's shift. The index is at 633 nm, from ε∞ in a finite field, with that spectrum's dispersion. A defect's absorption can pull a cell's index below √ε∞.", "check_against_measurements": {"summary": "Against measurements on deposited films, at their measured densities, this method's mean error, and its root-mean-square error in a change, were: Young's modulus 15% high and 31% (9 cases, and 4 with no value); index 31% high and 76% (10 cases, and 7 with no value); dielectric constant κ 4% low and 23% (13 cases, and 1 with no value). Over amorphous materials of all sorts, they were 1% high and 2% for 50 bond lengths, and 1% high and 13% for 53 coordination numbers. The index did no better than predicting no change. No formation energy or thermal conductivity was compared.", "properties": {"Young's modulus": {"bar": "missed, with an error in a change of 31%, against a bar of 22% and 143% for predicting no change", "least_change_taken_as_resolved": "37%"}, "dielectric constant κ": {"bar": "missed, with an error in a change of 23%, against a bar of 15% and 40% for predicting no change", "least_change_taken_as_resolved": "27%"}, "mean bond length": {"bar": "missed, with an error in a change of 2.7% among films, against a bar of 2% and 22% for predicting no change", "least_change_taken_as_resolved": "4%"}, "mean coordination number": {"bar": "missed, with an error in a change of 13% (15% among films), against a bar of 10% and 69% for predicting no change", "least_change_taken_as_resolved": "17%"}}, "failed": {"refractive index": "an error in a change of 76%, against a bar of 3.5% and 18% for predicting no change"}}, "density_g_per_cm3": {"mean": 2.049, "standard_error": 0.0, "cells": 4}, "youngs_modulus_gpa": {"mean": 154.05, "standard_error": 1.286, "cells": 4}, "mean_coordination": {"mean": 3.235, "standard_error": 0.015, "cells": 4}, "mean_bond_length_angstrom": {"mean": 1.708, "standard_error": 0.006, "cells": 4}, "formation_energy_ev_per_atom": {"mean": 0.592, "standard_error": 0.024, "cells": 4}, "pressure_gpa": {"mean": -5.281, "standard_error": 0.699, "cells": 4}, "reuss_lower_bound_on_youngs_modulus_gpa": 117.622, "neighbours": {"C": {"C": {"number": 2.336, "median_distance_angstrom": 1.44}, "Si": {"number": 0.717, "median_distance_angstrom": 1.908}}, "Si": {"C": {"number": 2.271, "median_distance_angstrom": 1.908}, "Si": {"number": 1.542, "median_distance_angstrom": 2.408}}}, "notes_on_the_results": {"remarks": ["2 of the 6 melts ended with crystallites or stacked layers, and are left out.", "Cell 2 gave no response to a field. Its gap in r²SCAN is under 0.25 eV, which is too narrow for a finite field.", "Cell 4 gave no response to a field. Its gap in r²SCAN is under 0.25 eV, which is too narrow for a finite field.", "HSE06's highest filled and lowest empty levels at Γ, which may be a defect's, lie 0.24, 0.19 eV apart in the cells. It puts the six levels on each side of the gap 0.37 eV further apart, on average, than r²SCAN does."]}, "run_times": ["melt and quenches on learned NEPs in LAMMPS, and an anneal on PET-MAD-S 1.6, 6 runs (100 atoms): 2,576 to 4,390 s each on 4 vCPUs (AMD EPYC, Intel Xeon).", "r²SCAN+rVV10 relaxation in VASP, 4 runs (100 atoms): 276 to 792 s each on 16 vCPUs (AMD EPYC, Intel Xeon).", "a step, with no result, 2 runs: 44 to 74 s each on 16 vCPUs (AMD EPYC, Intel Xeon).", "r²SCAN+rVV10 elastic constants in VASP, 4 runs (100 atoms): 769 to 992 s each on 16 vCPUs (AMD EPYC).", "HSE06 levels in VASP, 2 runs (100 atoms): 80 to 118 s each on 16 vCPUs (AMD EPYC).", "r²SCAN optical spectrum in VASP, 2 runs (100 atoms): 346 to 353 s each on 16 vCPUs (Intel Xeon)."]}